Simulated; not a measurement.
{"formula": "YCo3Sn2", "space_group": "P6/mmm", "property": "Mössbauer parameters", "of": {"nucleus": "119Sn"}, "method": {"name": "r²SCAN", "program": "dft", "known_error": "In our tests its isomer shifts missed 27 measured ones by 0.12 mm/s on average, and its splittings were typically a quarter off, and too large for tin(II)."}, "notes": ["The parameters are for atoms at rest. Velocities are for the γ ray of 23.87 keV. The splitting has the sign of eQVzz, for the excited level's tabulated quadrupole moment Q of −132 mb (Stone, IAEA, INDC(NDS)-0833, 2021).", "The hyperfine field rests on the calculated magnetic order, leaves out its orbital and dipolar parts, and isn't given as a value. At Sb in Pd₂MnSb it was 15% too large (Phys. Rev. C 13, OSTI 7362589).", "The isomer shift is against CaSnO₃ or SnO₂, from the density at the nucleus by a straight line that is fitted to the measured shifts of 27 sites. How well it ranks similar crystals hasn't been tested.", "Spin–orbit coupling is left out, which can move the gradients at and beside Sn. In our tests it moved some heavy elements' by next to nothing, and Bi's in Bi₂Se₃ by over half.", "The gradients are those of the magnetic state, whose order, uneven filling of the orbitals or slight distortion can give a site a gradient or an asymmetry that the structure's symmetry forbids.", "The remaining notes are on the crystal's structure and ground state.", "r²SCAN puts the magnetic metals Cr, Fe and Co too low in energy beside many of their compounds, so one that has been made can seem unstable, most of all where that element is among its competing phases.", "r²SCAN can give a metal moments that are too large, or that the real one lacks, and can choose the wrong order."], "structure": {"cell": {"a": 5.498, "c": 4.019}, "sites": [["Y", "1a", 0, 0, 0], ["Co", "3g", 0.5, 0, 0.5], ["Sn", "2c", "1/3", "2/3", 0]], "relaxed_in": "r²SCAN", "starting_structure": "a guess, made by putting other elements into a known structure and scaling its cell"}, "values": {"sites": {"Sn": {"isomer_shift_mm_per_s": 1.55, "quadrupole_splitting_mm_per_s": 1.17, "Vzz_1e21_V_per_m2": -14.2, "asymmetry": 0, "Vzz_axis": "along c", "contact_hyperfine_field_T": null}}}, "ground_state": {"method": "r²SCAN", "program": "dft", "energy_above_hull_meV_per_atom": 280, "magnetic_order": "antiferromagnetic"}, "notes_on_the_results": {"notes": ["At Sn the calculation gives a contact hyperfine field of zero.", "By Löwdin's projections, Sn's valence shell holds 1.36 s and 3.14 p electrons, of which the p orbital along the axis of Vzz holds 1.14 electrons, and the two across it 1.00 each on average. These counts move charge from anions to cations, so they compare only between sites with like neighbours, and to about 0.03 electron. In our tests an imbalance of under 0.2 electron followed the gradient poorly. In a few test crystals an s electron was worth about +3.6 mm/s of shift, and a p electron −0.4."]}, "run_times": {"this_property": ["r²SCAN single point with electric field gradients, 2 runs (12 atoms, spin-polarised): 17 s (486 k-points) and 31 s (1,152 k-points) on 16 vCPUs (AMD EPYC).", "r²SCAN single point (12 atoms, 486 k-points, spin-polarised): 22 s on 16 vCPUs (AMD EPYC).", "Together these used 19 vCPU-minutes."]}}